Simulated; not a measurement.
{"formula": "Sr3AlP3", "space_group": "Cmce", "property": "point defect", "of": {"defect": "P vacancy", "site": ["P", "16g", 0.1576, 0.2004, 0.6189]}, "method": {"name": "DD-RSH-CAM supercell at one k-point, with the atoms held where r²SCAN+rVV10 left them after a search in PBEsol, and corrected for its size", "program": "VASP 6.6.1, with our DFT code for the band gap and the permittivities, and pydefect 0.10.1 for the correction", "known_error": "Seven anion vacancies' levels were 0.2 eV from measured ones on average."}, "notes": ["The remaining notes are on the crystal's structure and ground state.", "The gap in r²SCAN+rVV10 is typically 20 to 30% too narrow, by our tests."], "caution": "Some of these results are doubtful; see the notes after them.", "values": {"host_band_gap_eV": 2.01, "stable_charges": [3, 2, 1, 0], "further_charges_may_be_stable": true, "transition_levels": [{"charges": "+3/+2", "above_valence_band_eV": 0.36, "below_conduction_band_eV": 1.65}, {"charges": "+2/+1", "above_valence_band_eV": 0.85, "below_conduction_band_eV": 1.15}, {"charges": "+1/0", "above_valence_band_eV": null, "below_conduction_band_eV": null}]}, "structure": {"cell": {"a": 18.642, "b": 6.435, "c": 12.372}, "sites": [["Sr", "8f", 0, 0.1688, 0.1529], ["Sr", "16g", 0.1772, 0.1848, 0.8684], ["Al", "8d", 0.4159, 0, 0], ["P", "8f", 0, 0.2075, 0.4003], ["P", "16g", 0.1576, 0.2004, 0.6189]], "relaxed_in": "r²SCAN+rVV10", "starting_structure": "a calculated one from the Alexandria database"}, "ground_state": {"method": "r²SCAN+rVV10", "program": "our DFT code", "energy_above_hull_meV_per_atom": 0, "magnetic_order": "none"}, "notes_on_the_results": {"notes": ["Charges from +3 to +1 were calculated, in a supercell of 56 atoms whose images lie 9.9 Å apart. There, at one mean-value k-point, away from Γ, VASP relaxed six defect structures with PBEsol, and then, with r²SCAN+rVV10, the best at each charge that the defect held. A relaxation stops, often at its first step in the second functional, once it is predicted to gain under 4 meV more in the first or 8 meV in the second, and that gain is counted. One that runs out of steps may have up to 50 meV left. The size correction (after Kumagai and Oba) uses a static permittivity of 14.5 to 16.3 by axis. Of two sites it is on the one that is lowest at a charge of +3, by 0.45 eV in PBEsol. Its other charges were started only there, and on another site its levels may differ.", "VASP then ran DD-RSH-CAM on three of the defect's structures and on the perfect cell, with the atoms held. Those are the states that were stable in r²SCAN or might become so, and the hybrid hasn't tested any other charge. The valence-band top is the perfect cell's highest level, moved by r²SCAN's step from its k-point to the true top, and the gap of 2.0 eV is DD-RSH-CAM's by our DFT code. DD-RSH-CAM's share of exact exchange falls from 100% at short range to 14% at long range, which is the inverse of the crystal's electronic permittivity, and is half way between at 0.4 Å.", "As the Fermi level rises through the gap, the defect's charge goes from +3 to +2, then +1, then 0. (+3/+2) lies 0.36 eV above the valence-band top and 1.65 eV below the conduction-band bottom. (+2/+1) lies 0.85 eV above the valence-band top and 1.15 eV below the conduction-band bottom. (+1/0) isn't settled: at a charge of 0, its electron might trap itself in so polar a crystal, and no distortion that would trap it was calculated. It isn't known whether the defect can turn negative.", "Counting from the valence-band top, the study from r²SCAN+rVV10's energies, in HSE06's gap of 1.8 eV, has (+3/+2) at 0.17 eV; (+2/+1) at 0.73 eV; (+1/0) not settled. That puts (+3/+2) 1.63 eV and (+2/+1) 1.07 eV below HSE06's conduction-band bottom.", "At a charge of +3, its nearest Al (at first 2.39 Å away) moves about 0.45 Å outwards. At a charge of +2, with one unpaired electron and 54% of the atoms' spin on three P and one Al, its nearest Al (at first 2.39 Å away) moves about 0.2 Å outwards. At a charge of +1, its nearest Al (at first 2.39 Å away) moves about 0.15 Å inwards.", "The remaining notes are on the crystal's structure and ground state.", "Learned potentials relaxed some other structures of this formula and put them higher, and DFT didn't calculate them, so one may still be lower."]}, "run_times": {"this_property": ["Our DFT code, r²SCAN DFPT permittivity and Born charges with their ground state (28 atoms, 45 k-points, further k-points of its own for the field's response): 1.9 min on 16 vCPUs (AMD EPYC).", "Our DFT code, RPA@r²SCAN dielectric matrix at one q-point with its ground state (28 atoms, 3 k-points, 3,096 empty bands, 100 eV screening cutoff): 4.3 min on 16 vCPUs (AMD EPYC).", "Our DFT code, DD-RSH-CAM single point (28 atoms, 12 k-points): 1.7 min on 32 vCPUs (AMD EPYC).", "Our DFT code, r²SCAN single point (28 atoms, 12 k-points): 15 s on 4 vCPUs (AMD EPYC).", "Our DFT code, r²SCAN single point (28 atoms, 48 k-points): 19 s on 16 vCPUs (AMD EPYC).", "Our DFT code, r²SCAN single point with band energies (28 atoms, 12 k-points, bands at 31 k-points): 17 s on 16 vCPUs (AMD EPYC).", "Our DFT code, r²SCAN single point with band energies (28 atoms, 12 k-points, bands at 4 k-points): 19 s on 4 vCPUs (AMD EPYC).", "Our DFT code, HSE06 single point (28 atoms, 12 k-points): 90 s on 32 vCPUs (AMD EPYC).", "Our DFT code, r²SCAN single point with band energies (28 atoms, 45 k-points, bands at 4 k-points): 10 s on 16 vCPUs (AMD EPYC).", "Our DFT code, r²SCAN DFPT Γ-point phonons, permittivity and Born charges with their ground state (28 atoms, 45 k-points, further k-points of its own for the field's response): 3.6 min on 16 vCPUs (AMD EPYC).", "pydefect, finite-size charge corrections, 12 runs: 2 to 3 s each on 4 vCPUs, summing to 33 s.", "Its runs, timed or not, include those on the perfect crystal, and the semilocal search for the defect's structures."]}}